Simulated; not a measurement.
{"reaction": "MoCl(OiPr)4 → Mo(OiPr)4 + Cl", "what": "Loss of Cl from chlorotetraisopropoxomolybdenum as a radical, in the gas", "ligands": {"OiPr": "isopropoxo"}, "about": "Each species is calculated as one uncharged molecule in vacuum, in its lowest form found, whatever its form in a real solid, liquid or vapour. Molecules are chosen to fill series, and some have never been made.", "series": ["Loss of Cl from MoClZ4 as a radical, in the gas", "Loss of Cl from MoClₙ(OiPr)₅₋ₙ as a radical, in the gas"], "method": {"program": "The DFT code, in Gaussian basis sets, with all electrons and scalar relativity (X2C).", "structures": "Shapes, conformers and spins were searched with the learned potential OrbMol-v2. The lowest few of each spin were then relaxed in PBE0-D3(BJ), which also gave the harmonic vibrations. That used x2c-TZVPPall on C and H, and the energies' basis on other atoms.", "energies": "Single points on those structures, each with a search for lower electronic states, in x2c-TZVPPall (quadruple zeta from K on) with added diffuse functions, and with no counterpoise correction. Open shells are unrestricted, and so is a singlet where that lowers it. Each species has the spin that is lowest in ωB97M-V, which is the main method. ωB97M(2) is a double hybrid. Its second-order term can fail badly for a partly filled d shell, above all in the first row.", "thermal_terms": "An ideal gas at 1 bar, of rigid rotors with PBE0-D3(BJ)'s unscaled harmonic vibrations. The entropy of modes under about 100 cm⁻¹ is damped by Grimme's formula. Only one conformer counts, so entropies and free energies of floppy molecules are rough. All the methods share these terms, and the spin–orbit shift.", "charges_and_bond_orders": "Intrinsic charges and spin populations come from the DFT code's own form of intrinsic atomic orbitals, and bond orders are Wiberg–Mayer indices in similar orbitals.", "spin_orbit_coupling": "Its shift is that of self-consistent two-component PBE0, in a triple-zeta basis with spin–orbit core potentials on heavy atoms. A light degenerate radical has its first-order lowering instead, and a free F, Cl or Br atom has its hydride's shift plus that lowering (an atom's from the DFT code's built-in PBE atom)."}, "check_against_measurements": "On 30 measured transition metals' bond enthalpies (nearly all to F, Cl or methyl, and none of them to Zr or Hf), ωB97M-V is off by a mean of 18 kJ/mol (4.8%), and passes the marks that were set beforehand. Its changes between like molecules are 23% off, and 47 of the 49 clear ones have the right sign. The other methods' mean errors are PBE0-D3(BJ) 3.7%, r²SCAN-D4 6.2%, ωB97M(2) 5.3%, CCSD(T) 3.8% on 25. CCSD(T)'s leaves out 1 case with a free Cu atom or opposed spins, withheld by a rule made after this check showed that such values can be far off.", "check_of_the_search": "Of 139 random reactions that were searched again, with 2.5 times the effort and other random starts, 0 of 263 species and 2 of 32 saddles came out over 4 kJ/mol lower. The largest fall in a barrier was 41 kJ/mol (13%). The reaction enthalpies moved by a mean of 0.1 kJ/mol (0.04%). That leaves out 1 whose repeat hadn't ended.", "doubts": ["Some of these results are doubtful; see the notes after them."], "products_less_reactants": {"enthalpy_at_298_K_kJ_per_mol": {"ωB97M-V": 323.8, "PBE0-D3(BJ)": 332.7, "r²SCAN-D4": 357.7, "ωB97M(2)": 345.0}, "agreement": "The 4 values agree on its sign. They span 34 kJ/mol, or 10% of ωB97M-V's.", "its_parts_kJ_per_mol": {"ωB97M-V electronic energy": 331.7, "spin–orbit shift": -3.7, "PBE0-D3(BJ) zero-point energy": -7.1, "heating to 298 K": 2.9}, "PBE0-D3(BJ)_entropy_at_298_K_J_per_mol_K": 149, "ωB97M-V_Gibbs_energy_at_1_bar_kJ_per_mol": {"298 K": 280, "500 K": 250, "700 K": 221}, "D3(BJ)_dispersion's_part_of_PBE0's_value_kJ_per_mol": 10.4}, "the_broken_bond_in_PBE0-D3(BJ)": {"ligand": "Cl", "distances_Å": {"Mo–Cl": 2.397}, "bond_order": 0.62, "relaxed_force_constant_N_per_m": 144, "ligand's_intrinsic_charge_e": -0.52, "ligand's_Bader_charge_e": -0.63, "electronic_energy_to_part_the_unrelaxed_fragments_kJ_per_mol": 400, "their_relaxation_afterwards_kJ_per_mol": {"the rest": -59, "the ligand": 0}}, "ceilings_on_the_rate": {"method": "A rough ceiling, as no path was searched: the equilibrium constant, times the rate at which the two products would rejoin if every collision of hard spheres 5 Å across did so, and at most kT/h. A barrier to rejoining, a change of spin or the need to line up makes the real rate lower, perhaps by powers of ten. It's the forward rate alone, in the high-pressure limit, so a small molecule at a reactor's pressure can be far slower, and a surface far faster. The rates aren't checked against measurements, and an error of 10 kJ/mol changes one 8-fold at 300 °C. The methods share their entropies, whose error can be tenfold too, and isn't in the spread.", "200 °C": {"log10_of_the_rate_per_s": {"ωB97M-V": -18.2, "PBE0-D3(BJ)": -19.2, "r²SCAN-D4": -21.9, "ωB97M(2)": -20.5}, "spread_across_methods_in_powers_of_ten": 3.7, "in_ωB97M-V": {"set_by": "the products' parting", "ΔH_kJ_per_mol": 324, "log10_of_the_prefactor_of_exp(−ΔH/RT)_per_s": 17.5}}, "300 °C": {"log10_of_the_rate_per_s": {"ωB97M-V": -12.0, "PBE0-D3(BJ)": -12.8, "r²SCAN-D4": -15.1, "ωB97M(2)": -14.0}, "spread_across_methods_in_powers_of_ten": 3.1, "in_ωB97M-V": {"set_by": "the products' parting", "ΔH_kJ_per_mol": 324, "log10_of_the_prefactor_of_exp(−ΔH/RT)_per_s": 17.5}}, "400 °C": {"log10_of_the_rate_per_s": {"ωB97M-V": -7.7, "PBE0-D3(BJ)": -8.4, "r²SCAN-D4": -10.3, "ωB97M(2)": -9.3}, "spread_across_methods_in_powers_of_ten": 2.6, "in_ωB97M-V": {"set_by": "the products' parting", "ΔH_kJ_per_mol": 324, "log10_of_the_prefactor_of_exp(−ΔH/RT)_per_s": 17.4}}}, "species": [{"species": "MoCl(OiPr)4", "name": "chlorotetraisopropoxomolybdenum", "formula": "C12H28ClMoO4", "spin": "doublet", "⟨S²⟩_in_ωB97M-V": 0.754, "starts_relaxed": {"by the learned potential": 48, "by DFT, until clearly higher": 2}, "in_PBE0-D3(BJ)": {"bonds_to_the_centre": [{"ligand": "Cl", "count": 1, "distances_Å": {"Mo–Cl": 2.397}, "bond_order": 0.62, "relaxed_force_constant_N_per_m": 144, "ligand's_intrinsic_charge_e": -0.52}, {"ligand": "OiPr", "count": 1, "distances_Å": {"Mo–O": 1.829}, "bond_order": 1.01, "relaxed_force_constant_N_per_m": 398, "ligand's_intrinsic_charge_e": -0.25}, {"ligand": "OiPr", "count": 2, "distances_Å": {"Mo–O": 1.858}, "bond_order": 0.95, "relaxed_force_constant_N_per_m": 353, "ligand's_intrinsic_charge_e": -0.3}, {"ligand": "OiPr", "count": 1, "distances_Å": {"Mo–O": 1.896}, "bond_order": 0.88, "relaxed_force_constant_N_per_m": 335, "ligand's_intrinsic_charge_e": -0.33}], "angles_degrees": {"Cl–Mo–O": [88, 89, 90, 177], "O–Mo–O": [89, 90, 95, 114, 120, 127]}, "centre's_charge_e": {"intrinsic": 1.67, "Bader": 2.53}, "centre's_intrinsic_spin_population": 0.89, "dipole_moment_D": 3.02, "highest_filled_level_eV": -5.83, "orbital_gap_eV": 3.19, "zero_point_energy_kJ_per_mol": 1035.8, "entropy_at_298_K_J_per_mol_K": 718, "strongest_harmonic_infrared_bands_[cm⁻¹,km/mol]": [[877, 163], [987, 291], [996, 176], [1006, 453], [1130, 295]], "atoms_Å": "Mo 0.000 0.000 0.000; Cl -0.538 -2.335 -0.064; C -2.472 0.054 3.382; C -2.277 -0.487 1.984; C -3.478 -0.275 1.089; O -1.141 0.156 1.420; H -1.573 -0.096 3.980; H -3.302 -0.460 3.869; H -2.696 1.122 3.352; H -2.036 -1.556 2.018; H -3.288 -0.684 0.095; H -3.707 0.789 1.002; H -4.350 -0.782 1.504; C -1.694 0.026 -3.810; C -0.835 -0.756 -2.840; C 0.406 -1.335 -3.480; O -0.446 0.135 -1.799; H -1.121 0.842 -4.255; H -2.562 0.449 -3.303; H -2.046 -0.626 -4.611; H -1.419 -1.564 -2.391; H 1.025 -0.538 -3.899; H 0.990 -1.886 -2.742; H 0.133 -2.021 -4.284; C 3.355 0.434 -1.268; C 2.949 0.332 0.186; C 4.011 -0.315 1.048; O 1.771 -0.466 0.293; H 2.564 0.904 -1.855; H 3.548 -0.559 -1.679; H 4.261 1.034 -1.369; H 2.714 1.332 0.565; H 3.672 -0.392 2.081; H 4.928 0.278 1.027; H 4.237 -1.319 0.684; C 0.921 4.038 -0.794; C -0.059 2.884 -0.799; C -1.419 3.279 -0.254; O 0.489 1.832 -0.034; H 1.891 3.717 -1.177; H 1.059 4.414 0.222; H 0.558 4.856 -1.420; H -0.186 2.514 -1.826; H -1.334 3.592 0.788; H -1.836 4.104 -0.834; H -2.117 2.441 -0.305"}}, {"species": "Mo(OiPr)4", "name": "tetraisopropoxomolybdenum", "formula": "C12H28MoO4", "spin": "triplet", "⟨S²⟩_in_ωB97M-V": 2.007, "spins_tried": ["singlet", "triplet"], "electronic_energies_of_other_low_spins_over_this_one_kJ_per_mol": {"singlet": {"ωB97M-V": 7.9, "PBE0-D3(BJ)": 16.5, "r²SCAN-D4": 13.2, "ωB97M(2)": -4.4}}, "starts_relaxed": {"by the learned potential": 110, "by DFT, until clearly higher": 5}, "in_PBE0-D3(BJ)": {"bonds_to_the_centre": [{"ligand": "OiPr", "count": 2, "distances_Å": {"Mo–O": 1.883}, "bond_order": 0.91, "relaxed_force_constant_N_per_m": 362, "ligand's_intrinsic_charge_e": -0.38}, {"ligand": "OiPr", "count": 1, "distances_Å": {"Mo–O": 1.925}, "bond_order": 0.88, "relaxed_force_constant_N_per_m": 321, "ligand's_intrinsic_charge_e": -0.4}, {"ligand": "OiPr", "count": 1, "distances_Å": {"Mo–O": 1.897}, "bond_order": 0.87, "relaxed_force_constant_N_per_m": 349, "ligand's_intrinsic_charge_e": -0.38}], "angles_degrees": {"O–Mo–O": [94, 95, 111, 115, 116, 120]}, "centre's_charge_e": {"intrinsic": 1.54, "Bader": 2.22}, "centre's_intrinsic_spin_population": 1.77, "dipole_moment_D": 1.07, "highest_filled_level_eV": -4.99, "orbital_gap_eV": 4.12, "zero_point_energy_kJ_per_mol": 1028.8, "entropy_at_298_K_J_per_mol_K": 702, "strongest_harmonic_infrared_bands_[cm⁻¹,km/mol]": [[981, 140], [991, 382], [1142, 257], [1153, 276], [3129, 228]], "atoms_Å": "Mo 0.000 0.000 0.000; C 3.944 1.175 -0.226; C 2.551 1.358 -0.790; C 2.555 1.602 -2.285; O 1.803 0.182 -0.513; H 3.901 0.991 0.848; H 4.437 0.325 -0.701; H 4.548 2.068 -0.400; H 2.061 2.204 -0.295; H 3.003 0.752 -2.806; H 3.128 2.499 -2.530; H 1.535 1.736 -2.650; C 0.270 0.947 3.342; C -0.658 -0.185 2.949; C -2.108 0.248 2.890; O -0.262 -0.744 1.704; H 1.305 0.602 3.366; H 0.011 1.331 4.331; H 0.191 1.765 2.622; H -0.558 -0.999 3.677; H -2.230 1.062 2.171; H -2.745 -0.583 2.584; H -2.447 0.602 3.866; C -1.780 3.713 0.511; C -1.554 2.514 -0.390; C -1.483 2.907 -1.853; O -0.346 1.893 -0.001; H -2.710 4.224 0.253; H -0.955 4.420 0.403; H -1.832 3.409 1.557; H -2.388 1.809 -0.262; H -1.328 2.023 -2.472; H -0.654 3.600 -2.013; H -2.407 3.394 -2.173; C -1.002 -1.407 -3.443; C -1.360 -1.634 -1.989; C -0.448 -2.656 -1.330; O -1.319 -0.393 -1.305; H -1.098 -2.329 -4.020; H 0.030 -1.054 -3.524; H -1.658 -0.654 -3.881; H -2.394 -1.994 -1.925; H -0.528 -3.626 -1.824; H 0.602 -2.347 -1.405; H -0.708 -2.800 -0.278"}}, {"species": "Cl", "name": "chlorine atom", "formula": "Cl", "smiles": "[Cl]", "spin": "doublet", "⟨S²⟩_in_ωB97M-V": 0.752}], "notes_on_the_results": {"doubts": ["The methods disagree on the spin of Mo(OiPr)4: the singlet is lower in ωB97M(2). Every value is for the triplet."]}, "run_times": ["search over shapes, conformers and spins, with the learned potential OrbMol-v2, 2 runs (45 to 46 atoms): 1,019 to 1,410 s each on 4 vCPUs (AMD EPYC).", "PBE0-D3(BJ) relaxations and vibrations, in the DFT code (46 atoms): 1,920 s on 32 vCPUs (AMD EPYC).", "single points in four functionals, with PBE0's charges and bond orders, in the DFT code (46 atoms): 442 s on 32 vCPUs (AMD EPYC).", "PBE0-D3(BJ) relaxations and vibrations, in the DFT code (45 atoms): 5,708 s on 16 vCPUs (AMD EPYC).", "single points in four functionals, with PBE0's charges and bond orders, in the DFT code, 2 runs (45 atoms): 425 to 846 s each on 16 vCPUs (AMD EPYC).", "PBE0-D3(BJ) relaxations and vibrations, in the DFT code (1 atoms): 5 s on 4 vCPUs (Intel Xeon).", "single points in four functionals, with PBE0's charges and bond orders, in the DFT code (1 atoms): 7 s on 4 vCPUs (Intel Xeon).", "PBE0 single points without and with spin–orbit coupling, in the DFT code, 2 runs (45 to 46 atoms): 262 to 408 s each on 16 vCPUs (AMD EPYC).", "PBE0 single points without and with spin–orbit coupling, in the DFT code (2 atoms): 3 s on 4 vCPUs (AMD EPYC).", "PBE0-D3(BJ) single points of the two unrelaxed fragments, in the DFT code (45 atoms): 47 s on 16 vCPUs (AMD EPYC)."]}